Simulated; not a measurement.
{"formula": "La(CO3)F", "space_group": "P-62m", "property": "point defect", "of": {"defect": "O vacancy", "site": ["O", "3g", 0.4231, 0, 0.5]}, "method": {"name": "DD-RSH-CAM supercell at one k-point, with the atoms held where r²SCAN left them after a search in PBEsol, and corrected for its size", "program": "VASP 6.6.1, with our DFT code for the band gap and the permittivities, and pydefect 0.10.1 for the correction", "known_error": "Seven anion vacancies' levels were 0.2 eV from measured ones on average."}, "notes": ["In our tests on nine oxides of Zn, Cd or main-group metals, DD-RSH-CAM's gap was always wider than the measured one, by 0.7 eV on average. So this gap may be too wide, and levels may lie nearer one edge or both than is given.", "The remaining notes are on the crystal's structure and ground state.", "The gap in r²SCAN is typically 20 to 30% too narrow, by our tests."], "caution": "Some of these results are doubtful; see the notes after them.", "values": {"host_band_gap_eV": 9.23, "stable_charges": [2, 1, 0, -1, -2], "transition_levels": [{"charges": "+2/+1", "above_valence_band_eV": 4.21, "below_conduction_band_eV": 5.02}, {"charges": "+1/0", "above_valence_band_eV": 4.52, "below_conduction_band_eV": 4.71}, {"charges": "0/-1", "above_valence_band_eV": 7.46, "below_conduction_band_eV": 1.77}, {"charges": "-1/-2", "above_valence_band_eV": 7.87, "below_conduction_band_eV": 1.36}]}, "structure": {"cell": {"a": 7.254, "c": 4.922}, "sites": [["La", "3f", 0.3271, 0, 0], ["C", "3g", 0.6015, 0, 0.5], ["O", "3g", 0.4231, 0, 0.5], ["O", "6i", 0.6853, 0, 0.2715], ["F", "1a", 0, 0, 0], ["F", "2c", "1/3", "2/3", 0]], "relaxed_in": "r²SCAN", "starting_structure": "a calculated one from the Materials Project"}, "ground_state": {"method": "r²SCAN", "program": "our DFT code", "energy_above_hull_meV_per_atom": 0, "magnetic_order": "none"}, "notes_on_the_results": {"notes": ["The perfect crystal gains by a distortion that a defect or a carrier set off in another calculation, so it is probably unstable at 0 K, and these numbers are for the undistorted form.", "Charges from +2 to −2 were calculated, in a supercell of 108 atoms whose images lie 9.8 Å apart. There, at one mean-value k-point, away from Γ, VASP relaxed ten defect structures with PBEsol, and then, with r²SCAN, the best at each charge that the defect held. A relaxation stops, often at its first step in the second functional, once it is predicted to gain under 4 meV more in the first or 8 meV in the second, and that gain is counted. One that runs out of steps may have up to 50 meV left. The size correction (after Kumagai and Oba) uses a static permittivity of 12.6 to 13.6 by axis. Of two sites it is on the one that is lowest at a charge of +2, by 0.32 eV in PBEsol. Its other charges were started only there, and on another site its levels may differ.", "VASP then ran DD-RSH-CAM on five of the defect's structures and on the perfect cell, with the atoms held. Those are the states that were stable in r²SCAN or might become so, and the hybrid hasn't tested any other charge. The valence-band top is the perfect cell's highest level, moved by r²SCAN's step from its k-point to the true top, and the gap of 9.2 eV is DD-RSH-CAM's by our DFT code. DD-RSH-CAM's share of exact exchange falls from 100% at short range to 32% at long range, which is the inverse of the crystal's electronic permittivity, and is half way between at 0.3 Å.", "As the Fermi level rises through the gap, the defect's charge goes from +2 to +1, then 0, then −1, then −2. (+2/+1) lies 4.21 eV above the valence-band top and 5.02 eV below the conduction-band bottom. (+1/0) lies 4.52 eV above the valence-band top and 4.71 eV below the conduction-band bottom. (0/−1) lies 7.46 eV above the valence-band top and 1.77 eV below the conduction-band bottom. (−1/−2) lies 7.87 eV above the valence-band top and 1.36 eV below the conduction-band bottom.", "Counting from the valence-band top, the study from r²SCAN's energies, in HSE06's gap of 6.8 eV, has (+2/+1) at 2.58 eV; (+1/0) at 2.77 eV; (0/−1) at 5.58 eV; (−1/−2) at 5.84 eV. That puts (+2/+1) 4.25 eV, (+1/0) 4.07 eV, (0/−1) 1.26 eV and (−1/−2) 1.00 eV below HSE06's conduction-band bottom.", "At a charge of +2, its nearest C (at first 1.29 Å away) moves about 0.2 Å outwards. At a charge of +1, with one unpaired electron and 96% of the atoms' spin on one C and two O, its nearest C (at first 1.29 Å away) moves about 0.3 Å inwards. At a charge of 0, its nearest C (at first 1.29 Å away) moves about 0.5 Å inwards. At a charge of −1, with one unpaired electron and 58% of the atoms' spin on one C, its nearest C (at first 1.29 Å away) moves about 0.25 Å inwards. At a charge of −2, its nearest C (at first 1.29 Å away) moves about 0.2 Å inwards.", "At a charge of 0, DD-RSH-CAM leaves a force of 1.3 eV/Å, net of any in the perfect cell, on an atom, so that state might gain up to some tenths of an eV by relaxing.", "Much of the conduction-band bottom lies on La, whose 4f levels r²SCAN misplaces, so the defect's levels are less sure than usual."]}, "run_times": {"this_property": ["Our DFT code, r²SCAN DFPT permittivity and Born charges with their ground state (18 atoms, 80 k-points, further k-points of its own for the field's response): 12 s on 16 vCPUs (AMD EPYC).", "Our DFT code, RPA@r²SCAN dielectric matrix at one q-point with its ground state (18 atoms, 2×2×2 k-mesh, 936 empty bands, 150 eV screening cutoff): 19 s on 16 vCPUs (AMD EPYC).", "Our DFT code, DD-RSH-CAM single point (18 atoms, 36 k-points): 48 s on 16 vCPUs (AMD EPYC).", "Our DFT code, DD-RSH-CAM's screened stand-in single point with band energies (18 atoms, 36 k-points, bands at 2 k-points): 67 s on 16 vCPUs (AMD EPYC).", "Our DFT code, r²SCAN single point (18 atoms, 80 k-points): 11 s on 4 vCPUs (AMD EPYC).", "Our DFT code, HSE06 single point with band energies (18 atoms, 36 k-points, bands at 2 k-points): 55 s on 16 vCPUs (AMD EPYC).", "Our DFT code, r²SCAN single point with band energies (18 atoms, 96 k-points, bands at 4 k-points): 11 s on 4 vCPUs (AMD EPYC).", "Our DFT code, r²SCAN DFPT Γ-point phonons, permittivity and Born charges with their ground state (18 atoms, 80 k-points, further k-points of its own for the field's response): 50 s on 16 vCPUs (AMD EPYC).", "pydefect, finite-size charge corrections, 19 runs: 2 to 3 s each on 4 vCPUs, summing to 46 s.", "Its runs, timed or not, include those on the perfect crystal, and the semilocal search for the defect's structures."]}}